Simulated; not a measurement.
{"formula": "InGaAsP", "space_group": "R3m", "property": "effective masses", "method": {"name": "r²SCAN+rVV10 without spin–orbit coupling or phonons, as the bare bands' conductivity masses, averaged over each edge's carriers at 300 K", "program": "The DFT code and BoltzTraP2 26.3.1"}, "notes": ["A carrier's mass is the harmonic mean over directions.", "The distance to the next band is the least at one k-point, among the states within 0.1 eV of the edge.", "Spin–orbit coupling on its heavy atoms can change the masses markedly.", "Spin–orbit coupling splits a degenerate valence top, and can make the holes' density-of-states mass lighter."], "caution": "Some of these results are doubtful; see the notes after them.", "values": {"electron_mass_mₑ": 0.077, "electron_masses_by_direction_mₑ": {"in the ab plane": 0.065, "along c": 0.12}, "electron_density_of_states_mass_mₑ": 0.07, "effective_density_of_conduction_states_at_300_K_per_cm3": 4.7e+17, "conduction_bottom_at": "Γ", "distance_to_the_next_conduction_band_eV": 1.22, "hole_mass_mₑ": 0.36, "hole_masses_by_direction_mₑ": {"in the ab plane": 0.26, "along c": 1.3}, "hole_density_of_states_mass_mₑ": 0.9, "effective_density_of_valence_states_at_300_K_per_cm3": 2.2e+19, "valence_top_at": "Γ", "distance_to_the_next_valence_band_eV": 0.0}, "structure": {"cell": {"a": 4.065, "c": 20.116}, "sites": [["In", "3a", 0, 0, 0], ["Ga", "3a", 0, 0, 0.4948], ["As", "3a", 0, 0, 0.6158], ["P", "3a", 0, 0, 0.1266]], "relaxed_in": "r²SCAN+rVV10", "starting_structure": "a calculated one from the Alexandria database"}, "ground_state": {"method": "r²SCAN+rVV10", "program": "dft", "energy_above_hull_meV_per_atom": 88, "magnetic_order": "none"}, "notes_on_the_results": {"notes": ["Two bands meet at the valence top.", "The gap of these bands, 0.35 eV, is well under HSE06's with spin–orbit coupling, 0.59, so a light band's mass is probably too light.", "The remaining notes are on the crystal's structure and ground state.", "In r²SCAN+rVV10, a gap as narrow as this crystal's is often half the real one, or less."], "on_the_method": {"known_error": "These bands' gap is far from HSE06's, which our tests don't cover, and a light band's mass can then be off by a factor of two or more."}}, "run_times": {"this_property": ["r²SCAN+rVV10 single point with band energies, 6 runs (4 atoms, 256 k-points): from 10 s (bands at 58 k-points) to 16 s (bands at 320 k-points) on 4 vCPUs (AMD EPYC), summing to 74 s.", "BoltzTraP2, band interpolation and Boltzmann transport (4 atoms, 4 bands, 624 irreducible k-points): 26 s on 4 vCPUs (Intel Xeon).", "Together these used 6.7 vCPU-minutes."]}}